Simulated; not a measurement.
{"step": "SiH3Cl* → SiH3* + Cl*", "covered_by": "Si*, 18 in the cell, or 16.1 a nm²", "face": "CoSi₂(111)", "about": "Part of a network of reactions for the thermal atomic layer deposition of CoSi2 on itself. The slab was cut from the crystal at rev-vdW-DF2's lattice (a = 5.349 Å), and is 10.7 Å thick, with its lowest 50% of atoms held and Si outermost. In rev-vdW-DF2 it had the lowest surface energy of 18 endings of 9 low-index faces that aren't polar, each in its smallest cell, at chemical potentials midway between those of the film's equilibria with its two neighbouring solids. In rev-vdW-DF2's tests of this slab with Cl, CO and an adatom, a finer k-mesh than the energies' moved an energy of adsorption by up to 0.02 eV (1.6%), a wider cell (where the site was the same) by 0.01 eV (1.2%), and more held layers by 0.09 eV (7.5%), where the percentages are of those energies' mean size.", "method": "Plane-wave PAW DFT in our DFT code. rev-vdW-DF2 made the structures and vibrations, from starts that learned potentials proposed, and r²SCAN+rVV10, optB88-vdW and RPBE are single points on those structures. optB88-vdW is close kin to rev-vdW-DF2, so their agreement shows little. RPBE has no dispersion, so it binds large fragments too weakly, to the slab and to each other. A star marks what is adsorbed. Energies are electronic, with no zero-point energy unless they say so. PET-MAD ran with D3 dispersion. The slab is Co36Si72, with its lowest 54 atoms held, in a cell of 1.12 nm² by 30 Å, with a dipole correction. Its k-mesh is 2×2 shifted for structures and 3×3 shifted for energies, which are extrapolated from a Gaussian smearing of 0.2 eV. Each energy had a search for lower electronic states. rev-vdW-DF2's also tested for a magnet, and the other methods have spin only where it found one. In a bond or a structure the slab's atoms are marked (s) and the layer's (l), and z is from the slab's highest atom under the layer alone. Atoms count as bonded within 1.22 times the sum of their covalent radii plus 0.1 Å, and hollows of different stacking aren't told apart. Wavenumbers are with the slab held still, so by the reduced mass the stretch of a bond to one of its atoms is too low, by up to about half where that atom is much the lighter. The layer is held still too, so the stretch of a heavy atom's bond to one of its light atoms can be several times too low. The layer serves as the surface. Its atoms stay near their places in the lowest arrangement found in which all touch the slab, and none of the slab's moves by over about 1.8 Å. Each energy is taken against that layer alone. Whatever the equation names is added to the whole layer. Whether such a layer would form, or last at a process's temperature, isn't tested here. Each reactant and product is at its lowest found, in a cell of its own with the whole layer. But SiH3Cl* was sought by landing the free molecule, so a lower form may lie behind a barrier. A path may pass through such a form, and the values still count from the given one.", "the_layer_alone_in_rev-vdW-DF2": {"copies_by_their_bonds": {"Si to 1 Si": 9, "Si to 1 Co and 3 Si": 9}, "contacts_of_bonding_length_between_copies": {"Si–Si": 27}}, "search": "The learned potential PET-MAD began 18 scans and 40 guesses with the bonds half made, and refined the lowest. DFT tried 1 of its lowest paths, and a lower one may exist. Moves between sites are taken to be faster than the step.", "known_errors": ["Against 15 barriers of small molecules on Ru, Rh, Ir and NiAl, derived from measurements (three are those of functionals that match molecular beams, one of them RPBE), the mean absolute error was 0.41 eV (46% of the mean size) in rev-vdW-DF2, 0.50 (55%) in r²SCAN+rVV10, 0.35 (39%) in optB88-vdW and 0.16 (18%) in RPBE. On average rev-vdW-DF2 put the 7 from the gas 0.56 eV (77%) too low, the 5 splittings on the surface 0.29 eV (31%) too low and the 3 recombinations 0.28 eV (22%) too high. In rev-vdW-DF2, 29 differences between them of over 0.2 eV (0.87 on average) were 58% off, and 86% had the right sign. So rev-vdW-DF2 missed our pass mark (0.2 eV and 25%, with differences under 50% off and 85% right in sign). RPBE met it. Trends between faces are barely tested. No measured case had a halogen, a precursor or a large ligand, or was on Mo or a silicide.", "That check is of clean faces. Among spectators only two values were checked, water's binding among O on Ru and CO's barrier to burning among O on Rh (with 0.44 of a layer, against the measured 0.5), and the mean absolute error was 0.18 eV (20% of the mean size) in rev-vdW-DF2, 0.33 (37%) in r²SCAN+rVV10, 0.18 (21%) in optB88-vdW and 0.27 (30%) in RPBE. These are too few for a pass.", "A lower arrangement may exist. A fragment that is no step's reactant has seldom had such a start.", "Of 161 random states and tops on covered faces, a search twice as long from another seed found one lower by over 0.1 eV for 29 (18%), by 1.12 eV at most, and only a higher one for 25. It found one for 1 of the 2 that had none.", "In 14 random cases with no spin in the narrower cells, VASP's r²SCAN+rVV10 gave the saddles' heights over their two ends within 0.008 eV of this program's on average (1.0% of their mean size), and 0.04 eV at worst."], "outcome": "The top is a saddle that was converged on DFT's forces, with a negative curvature along its mode. DFT relaxations from its two sides gave the structures before and after it. Those could stop at 0.05 eV/Å, so either may be a shelf and no true minimum.", "top_above_the_reactants_eV": {"covered": {"rev-vdW-DF2": 0.81, "r²SCAN+rVV10": 0.8, "optB88-vdW": 0.85, "RPBE": 1.0, "range": "0.20 eV, 23% of their mean size (0.05 eV without RPBE)"}, "clean": {"rev-vdW-DF2": 0.76, "r²SCAN+rVV10": 0.8, "optB88-vdW": 0.83, "RPBE": 1.0}}, "top_above_the_free_molecule_eV": {"covered": {"rev-vdW-DF2": 0.54, "r²SCAN+rVV10": 0.52, "optB88-vdW": 0.52, "RPBE": 1.15, "range": "0.63 eV, 92% of their mean size (0.02 eV without RPBE)", "signs": "agree"}, "clean": {"rev-vdW-DF2": 0.46, "r²SCAN+rVV10": 0.5, "optB88-vdW": 0.47, "RPBE": 1.14}}, "top_above_the_products_eV": {"covered": {"rev-vdW-DF2": 1.76, "r²SCAN+rVV10": 1.95, "optB88-vdW": 1.8, "RPBE": 1.78, "range": "0.19 eV, 10% of their mean size (0.19 eV without RPBE)"}, "clean": {"rev-vdW-DF2": 1.53, "r²SCAN+rVV10": 1.83, "optB88-vdW": 1.45, "RPBE": 1.46}}, "reaction_energy_eV": {"covered": {"rev-vdW-DF2": -0.95, "r²SCAN+rVV10": -1.15, "optB88-vdW": -0.95, "RPBE": -0.78, "range": "0.37 eV, 39% of their mean size (0.20 eV without RPBE)", "signs": "agree"}, "clean": {"rev-vdW-DF2": -0.78, "r²SCAN+rVV10": -1.03, "optB88-vdW": -0.62, "RPBE": -0.46}}, "rise_of_the_top_from_the_clean_face_eV": {"rev-vdW-DF2": 0.08, "r²SCAN+rVV10": 0.02, "optB88-vdW": 0.05, "RPBE": 0.02, "range": "0.06 eV, of values near zero (0.06 eV without RPBE)", "signs": "too near zero to tell"}, "rates": {"about": "By transition-state theory, at kT/h over the highest in free energy of the top and the two sides, with no tunnelling, diffusion or count of equivalent paths. Where two fragments meet, a constant is per site, and is to be multiplied by both coverages. The adsorbate's atoms vibrate harmonically on a rigid slab, with imaginary modes and those under 50 cm⁻¹ raised to that, which understates the entropy of what is loosely bound. They leave out the layer's own vibrations and the entropy of its arrangements.", "°C": [200, 300, 400], "forward": {"rev-vdW-DF2_zero_point_change_to_the_top_eV": -0.04, "rev-vdW-DF2_prefactor_over_the_top_at_300_°C_per_s": "6.6e+11", "log10_rate_constant_per_s": {"rev-vdW-DF2": [3.5, 5.0, 6.0], "r²SCAN+rVV10": [3.7, 5.1, 6.1], "optB88-vdW": [3.1, 4.7, 5.7], "RPBE": [1.5, 3.3, 4.6], "range": [2.2, 1.8, 1.5], "range_without_RPBE": [0.6, 0.4, 0.4]}}, "backward": {"rev-vdW-DF2_zero_point_change_to_the_top_eV": -0.01, "rev-vdW-DF2_prefactor_over_the_top_at_300_°C_per_s": "2.9e+12", "log10_rate_constant_per_s": {"rev-vdW-DF2": [-6.2, -2.9, -0.6], "r²SCAN+rVV10": [-8.2, -4.6, -2.0], "optB88-vdW": [-6.6, -3.2, -0.9], "RPBE": [-6.4, -3.1, -0.8], "range": [2.0, 1.7, 1.4], "range_without_RPBE": [2.0, 1.7, 1.4]}}, "from_the_gas": {"about": "Of an ideal gas that is trapped at every collision, and then either leaves or takes this step, on 15 sites a nm².", "collisions_per_site_and_s_at_10_Pa": [9900.0, 9000.0, 8300.0], "log10_chance_per_collision": {"rev-vdW-DF2": [-8.8, -7.6, -6.8], "r²SCAN+rVV10": [-8.6, -7.5, -6.6], "optB88-vdW": [-8.5, -7.4, -6.6], "RPBE": [-15.3, -13.0, -11.4], "range": [6.8, 5.6, 4.8], "range_without_RPBE": [0.3, 0.2, 0.2]}}}, "in_rev-vdW-DF2": {"apart": {"SiH3Cl*": "no bond to the slab", "Cl*": "Cl to 1 Si", "SiH3*": "Si to 1 Si"}, "along_the_path": {"before": {"eV_against_the_top_on_the_structures_mesh": -0.79, "parting_Si1–Cl5_Å": 2.08, "bonded": "no bond to the slab"}, "top": {"eV_against_the_top_on_the_structures_mesh": 0.0, "parting_Si1–Cl5_Å": 2.35, "bonded": "Si to 1 Si; Cl to 1 Si"}, "after": {"eV_against_the_top_on_the_structures_mesh": -1.69, "parting_Si1–Cl5_Å": 4.23, "bonded": "Si to 1 Si; Cl to 1 Si"}}, "at_the_top": {"bonds_to_the_slab_Å": {"Si1–Si(l)": [2.75], "Cl5–Si(l)": [2.47]}, "own_bonds_Å": {"Si1–H2": 1.49, "Si1–H3": 1.5, "Si1–H4": 1.5, "Si1–Cl5": 2.35}, "bader_charge_e": -0.17, "bader_charges_e": {"Si1": 2.38, "H2": -0.63, "H3": -0.63, "H4": -0.63, "Cl5": -0.66}, "work_function_eV": {"the_layer_alone": 5.13, "with_it": 4.94}, "wavenumbers_cm-1": "261i 30 45 65 159 170 196 498 564 785 914 990 2091 2106 2141", "structure_Å": "Si1 0.00 0.00 5.31; H2 -0.77 -1.28 5.24; H3 -0.26 0.52 6.69; H4 1.49 -0.11 5.23; Cl5 -1.03 2.02 4.72; Si(l) 0.22 -0.41 2.60; Si(l) -1.60 2.76 2.43"}}, "notes": ["SiH3Cl* is taken as it lands from the gas, with no full bond from its Si to the slab. A form with one may be much lower, and may be the one in which it lands on another face.", "In RPBE the reactant lies above the free molecule at this structure, so barriers and rates from that state mean little there."], "run_times": ["a search for a fragment's layers with the learned potential PET-MAD (134 atoms): 4,875 s on 16 vCPUs (AMD EPYC).", "anneals by molecular dynamics, and relaxations with a learned potential, and not DFT (126 atoms): 145 s on one shared H100.", "relaxations with a learned potential, and not DFT (126 atoms): 2 s on one shared H100.", "rev-vdW-DF2 relaxation of a slab in our DFT code, 3 runs (126 atoms): 55 to 87 s each on 16 vCPUs (AMD EPYC).", "rev-vdW-DF2 single point on a slab in our DFT code, with a search for lower electronic states, 4 runs (126 to 131 atoms): 33 to 470 s each on 16 vCPUs (AMD EPYC).", "a search for a fragment's poses with the learned potential PET-MAD (131 atoms): 351 s on 16 vCPUs (AMD EPYC).", "a search for a step's saddles with the learned potential PET-MAD (131 atoms): 2,450 s on 16 vCPUs (Intel Xeon).", "rev-vdW-DF2 search for a saddle and its ends in our DFT code, with the learned potential PET-MAD choosing the steps (131 atoms): 538 s on 16 vCPUs (AMD EPYC).", "r²SCAN+rVV10 single point on a slab in our DFT code, with a search for lower electronic states, 2 runs (126 to 131 atoms): 220 to 417 s each on 16 vCPUs (AMD EPYC, Intel Xeon).", "optB88-vdW single point on a slab in our DFT code, with a search for lower electronic states, 2 runs (126 to 131 atoms): 64 to 71 s each on 16 vCPUs (AMD EPYC).", "RPBE single point on a slab in our DFT code, with a search for lower electronic states, 2 runs (126 to 131 atoms): 60 to 331 s each on 16 vCPUs (AMD EPYC, Intel Xeon).", "rev-vdW-DF2 force constants of an adsorbate by finite differences in our DFT code (131 atoms): 473 s on 16 vCPUs (AMD EPYC)."]}